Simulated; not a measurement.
{"formula": "Pd6Zn3In", "space_group": "P2_1/m", "property": "orbital make-up of the electronic states", "method": {"name": "r²SCAN, with Löwdin's projections of the states", "program": "our DFT code", "known_error": "In our tests on 61 crystals, our DFT code and VASP agreed within 0.05 eV on a centre and 1 point on a share nine times in ten, but another choice of orbitals often changes a share by 10 to 60% of itself, and typically moves a centre by 0.1 eV, or by 0.3 for an early metal's d and 0.7 for a metal's p."}, "notes": ["Our DFT code projects the states on free atoms' orbitals, made orthogonal by Löwdin's method, and our own script averages over energy, so counts and shares are approximate.", "A shell's centre is the mean energy of the middle 80% of its filled states, over all its element's atoms, and its marks are the means around their 10% and 90% points. Its count includes its share of the bonds, so a formally empty shell has one too.", "In our tests against measurement (in arXiv:1505.05245 and arXiv:2007.11150), r²SCAN put the d states of Zn and Cd 1.6 to 3.2 eV too high.", "Energies are from the Fermi level, and states are counted down to −12 eV, or −17 for Zn 3d, In 5s and In 5p. A shell may have gaps between its marks, so its centre is a mean and needn't be a level. Weight in a distant band can pull a mark far out, and the centre too.", "Densities of states are of both spins, and are converged to about 5%, except beside narrow peaks and in dips. Those at the Fermi level are averaged over about 0.1 eV, so beside a steep edge they take in its tail.", "The rest of the states lies in shells that aren't named, such as most elements' outer s, or in no orbital, as between the atoms. Most metals' empty p shells aren't projected on, so their neighbours' counts and shares take in part of that weight.", "These states are calculated without spin–orbit coupling, which would split In 5p."], "structure": {"cell": {"a": 8.125, "b": 4.11, "c": 8.939, "beta": 97.07}, "sites": [["Pd", "2e", 0.0341, 0.25, 0.3983], ["Pd", "2e", 0.2332, 0.25, 0.9828], ["Pd", "2e", 0.3424, 0.25, 0.2942], ["Pd", "2e", 0.436, 0.25, 0.5908], ["Pd", "2e", 0.6693, 0.25, 0.215], ["Pd", "2e", 0.8779, 0.25, 0.8091], ["Zn", "2e", 0.1505, 0.25, 0.6862], ["Zn", "2e", 0.747, 0.25, 0.5213], ["Zn", "2e", 0.9522, 0.25, 0.1039], ["In", "2e", 0.5606, 0.25, 0.8865]], "relaxed_in": "r²SCAN", "starting_structure": "a calculated one from the Alexandria database"}, "values": {"filled_shells": {"Pd 4d": {"electrons_per_atom": 9.5, "centre_eV": -2.95, "lower_mark_eV": -4.9, "upper_mark_eV": -1.3}, "Zn 3d": {"electrons_per_atom": 10.0, "centre_eV": -7.29, "lower_mark_eV": -7.6, "upper_mark_eV": -6.5}, "In 5s": {"electrons_per_atom": 1.1, "centre_eV": -6.24, "lower_mark_eV": -8.7, "upper_mark_eV": -1.3}, "In 5p": {"electrons_per_atom": 2.1, "centre_eV": -3.78, "lower_mark_eV": -7.0, "upper_mark_eV": -0.7}}, "states_at_the_fermi_level_per_eV_per_atom": 0.28, "mean_states_per_eV_per_atom_in_ranges_from_the_fermi_level": {"−1.5 to 0 eV": 0.63, "−0.3 to 0 eV": 0.28, "0 to 0.3 eV": 0.24, "0 to 1.5 eV": 0.29}, "shares_at_the_fermi_level_percent": {"Pd 4d": 43, "In 5p": 14, "In 5s": 3, "Zn 3d": 1, "the rest": 39}, "states_at_the_fermi_level_per_eV_per_atom_of_its_element": {"Pd 4d": 0.2, "Zn 3d": 0.008, "In 5s": 0.08, "In 5p": 0.4}}, "ground_state": {"method": "r²SCAN", "program": "our DFT code", "energy_above_hull_meV_per_atom": 24, "magnetic_order": "none"}, "notes_on_the_results": {"notes": ["Within 1.5 eV of the Fermi level the density of states, per eV and atom and averaged over about 0.1 eV, is highest (1.42) at the lower end of that range. Within 1.5 eV of the Fermi level it is lowest (0.23) at +0.20 eV."]}, "run_times": {"this_property": ["Our DFT code, r²SCAN single point with density of states (20 atoms, 180 k-points, 1,024-point k-mesh for the density of states): 3.4 min on 16 vCPUs (Intel Xeon)."]}}